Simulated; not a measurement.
{"formula": "C18H20N4NiO6", "space_group": "P-1", "property": "magnetic ordering temperature, exchange couplings and magnons", "method": {"name": "r²SCAN+rVV10 fit to collinear orders' energies, with a classical Monte Carlo", "program": "The DFT code and UppASD 6.0.2", "known_error": "On insulators in our tests, it came within a quarter of the measured ordering temperature for 8 of 17, and was mostly too high."}, "notes": ["These values belong to the calculated collinear order, which may well not be the real one, and another order would have others.", "The couplings are from the energies of collinear orders, with the relaxed crystal held. 14 runs were made, in cells of up to 98 atoms. The k-meshes have 12 to 18 points.", "The Curie–Weiss temperature is much rougher than an ordering temperature, and can have the wrong sign where couplings compete.", "With the same couplings, quantum spins S would have mean-field and Curie–Weiss temperatures (S + 1)/S times as large as these classical ones.", "For Cr, Mn, Fe and Ni, r²SCAN's couplings are about 1.2 to 2.2 times too strong (judging by Alaei et al., arXiv:2504.15764). Classical spins order too low, which partly hides that in the temperature.", "The remaining notes are on the crystal's structure and ground state.", "Without a U, the gap in r²SCAN+rVV10 of a compound with moments on an open d shell can be several times too narrow.", "r²SCAN+rVV10 can choose the wrong magnetic order, or give one to a crystal that really has none."], "caution": "Some of these results are doubtful; see the notes after them.", "structure": {"cell": {"a": 6.825, "b": 8.489, "c": 8.704, "alpha": 100.89, "beta": 112.64, "gamma": 103.88}, "sites": [["N", "2i", 0.1317, 0.9873, 0.2497], ["N", "2i", 0.2637, 0.0652, 0.5393], ["H", "2i", 0.0715, 0.6474, 0.0701], ["H", "2i", 0.1674, 0.4453, 0.2361], ["H", "2i", 0.2752, 0.9765, 0.9022], ["H", "2i", 0.1806, 0.2366, 0.3939], ["H", "2i", 0.3148, 0.8494, 1.0087], ["H", "2i", 0.3166, 0.5347, 0.558], ["H", "2i", 0.3175, 0.1371, 0.6658], ["H", "2i", 0.3006, 0.526, 0.8607], ["H", "2i", 0.3748, 0.8263, 0.7245], ["H", "2i", 0.4843, 0.5354, 0.1735], ["Ni", "1a", 0, 0, 0], ["C", "2i", 0.1362, 0.6854, 0.2113], ["C", "2i", 0.1675, 0.8495, 0.3051], ["C", "2i", 0.1893, 0.5737, 0.3052], ["C", "2i", 0.191, 0.1116, 0.393], ["C", "2i", 0.2514, 0.8978, 0.4887], ["C", "2i", 0.2735, 0.6242, 0.4882], ["C", "2i", 0.3067, 0.7871, 0.5834], ["C", "2i", 0.3778, 0.2769, 0.0151], ["C", "2i", 0.4787, 0.5363, 0.9233], ["O", "2i", 0.1944, 0.8764, 0.9249], ["O", "2i", 0.2463, 0.2339, 0.0804], ["O", "2i", 0.4009, 0.1733, 0.9019]], "relaxed_in": "r²SCAN+rVV10", "starting_structure": "a measured one from the Crystallography Open Database"}, "values": {"curie_temperature_K": null}, "ground_state": {"method": "r²SCAN+rVV10", "program": "dft", "energy_above_hull_meV_per_atom": 132, "magnetic_order": "ferromagnetic", "kind_of_order_is_decided_in_this_method": false}, "notes_on_the_results": {"notes": ["The fit is too poor for any of the figures below to be given as a value. Such a misfit comes from couplings of more than two spins, from orbitals that are filled differently in different orders, or from longer couplings than could be fitted.", "They are fitted to E = −Σ J e·e over pairs of unit vectors, so a positive J favours parallel spins. There are 4 couplings, out to 8.8 Å, which take in those of longer bonds. Of the couplings, 3 are too small to tell from none, and taken as none. The fit misses the energies by 0.16 meV per spin, where those energies span 0.41 meV per spin. The spins are Ni 2.0 μB, by the orders' net moments.", "The chief couplings in meV, each with the first atom's number of such neighbours: Ni–Ni −0.08 (2 at 8.70 Å).", "All of one atom's couplings add up to: Ni −0.17 meV.", "Cooled in UppASD, the model ends in a spiral or canted state, 0.17 meV per spin below this order. In that state the Ni–Ni pairs at 8.70 Å that are parallel in this order have a mean cosine of −1.00. The gain is under twice what the fit misses its own energies by, so it doesn't show which state is really lower.", "In a classical Monte Carlo (UppASD) it is disordered even at a twenty-fifth of the 0.65 K of mean field, so no ordering temperature or magnons are given. Its couplings of over a twentieth of the strongest join the spins only into chains. The Curie–Weiss temperature is −0.65 K.", "The remaining notes are on the crystal's structure and ground state.", "The magnetic order is undecided, since the lowest states are too close to rank with confidence.", "The gap depends on the order: in r²SCAN+rVV10 and on the same k-points, another state, with opposed spins and no net moment, has a gap that is 0.14 eV wider."]}, "run_times": {"this_property": ["r²SCAN+rVV10 single point, 14 runs (98 atoms, spin-polarised): from 17 s (12 k-points) to 48 s (18 k-points) on 16 vCPUs, summing to 6.2 min.", "UppASD, classical Heisenberg Monte Carlo temperature scan with the model's ground state (1 spin and 1 coupling per cell, supercells of some thousands of spins): 15 s on 16 vCPUs (AMD EPYC).", "Together these used 1.7 vCPU-hours."]}}